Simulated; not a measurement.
{"formula": "CrCo6Ga5", "space_group": "Cmmm", "property": "altermagnetism and spin splitting", "method": {"name": "r²SCAN", "program": "dft", "known_error": "Its classing of a given order agreed with a second analysis for all 137 antiferromagnets in our tests, so it is as sure as the calculated order and structure."}, "notes": ["The remaining notes are on the crystal's structure and ground state.", "r²SCAN puts the magnetic metals Cr, Fe and Co too low in energy beside many of their compounds, so one that has been made can seem unstable, most of all where that element is among its competing phases.", "r²SCAN can give a metal moments that are too large, or that the real one lacks, and can choose the wrong order."], "structure": {"cell": {"a": 4.083, "b": 12.258, "c": 5.586}, "sites": [["Cr", "2a", 0, 0, 0], ["Co", "4l", 0, 0.5, 0.2543], ["Co", "8n", 0, 0.168, 0.2502], ["Ga", "2d", 0, 0, 0.5], ["Ga", "4i", 0, 0.3384, 0], ["Ga", "4j", 0, 0.3336, 0.5]], "relaxed_in": "r²SCAN", "starting_structure": "a calculated one from the Alexandria database"}, "values": {"is_altermagnet": false, "largest_spin_moment_within_a_sphere_μB": 2.28}, "ground_state": {"method": "r²SCAN", "program": "dft", "energy_above_hull_meV_per_atom": 20, "magnetic_order": "antiferromagnetic"}, "notes_on_the_results": {"notes": ["In the calculated order, spins are parallel out to 2.49 Å, and opposed in all of the Co1–Co1 pairs at 2.75 Å and in half of the Co2–Co2 pairs at 2.79 Å. An element's sites are numbered as they come in the structure. The real crystal's pattern can be another.", "It isn't an altermagnet, since a translation takes one spin's atoms to the other's, which makes the two spins' bands the same at every k-point. None of the orders that were searched is one."]}}